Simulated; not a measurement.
{"formula": "ZrMo2O8", "space_group": "Pmn2_1", "property": "electronic permittivity and Born charges", "method": {"name": "HSE06 perturbation theory, with the ions held, on the structure from r²SCAN", "program": "dft", "known_error": "In our tests of HSE06 on 19 crystals without moments, the electronic permittivity was typically 2% from the measured one, and at worst 35% too low."}, "notes": ["The indices and the reflectance, at normal incidence, hold well below the gap and above the vibrations, and the polarisability is by Clausius and Mossotti's relation. A single permittivity is a mean over directions, and the single index and the reflectance follow from the mean electronic permittivity. The principal indices are listed lowest first, and the birefringence is their spread.", "Tensors have x along a and y in the plane of a and b, and a Born tensor is that of the atom at its site's listed position, with a row for each direction of the field. An element's sites are numbered in the structure's order.", "The structure's stability wasn't tested in HSE06.", "The remaining notes are on the crystal's structure and ground state.", "A real form can lie above another if it is made at high pressure or temperature. DFT can also misrank two forms, as r²SCAN puts rutile above anatase, and hcp Co above bcc.", "In a wide-gap oxide of Ti, V, Nb, Ta, Mo or W, the gap in r²SCAN is typically 0 to 15% below the measured edge of absorption, by our tests."], "caution": "The crystal's structure or ground state is in some doubt; see the notes after the results.", "values": {"electronic_permittivity": 3.24, "refractive_index": 1.8, "principal_refractive_indices": [1.777, 1.8, 1.824], "birefringence": 0.047, "reflectance_below_the_gap": 0.082, "electronic_polarisability_Å3_per_formula_unit": 20.4, "electronic_permittivity_tensor": [[3.33, 0, 0], [0, 3.16, 0], [0, 0, 3.24]], "born_charges_e": [{"site": "Zr", "mean": 7.22, "tensor": [[7.99, 0, 0], [0, 6.36, -0.87], [0, 0.56, 7.32]]}, {"site": "Mo1", "mean": 4.73, "tensor": [[4.9, 0, 0], [0, 4.66, -0.87], [0, -0.73, 4.64]]}, {"site": "Mo2", "mean": 5.05, "tensor": [[5.04, 0, 0], [0, 5.04, -0.55], [0, -0.71, 5.05]]}, {"site": "O1", "mean": -2.29, "tensor": [[-0.89, 0, 0], [0, -1.11, 1.52], [0, 1.2, -4.88]]}, {"site": "O2", "mean": -1.43, "tensor": [[-0.5, 0, 0], [0, -2.49, -1.31], [0, -1.2, -1.3]]}, {"site": "O3", "mean": -2.61, "tensor": [[-0.78, 0, 0], [0, -3.07, 2.46], [0, 2.33, -3.98]]}, {"site": "O4", "mean": -1.08, "tensor": [[-0.66, 0, 0], [0, -1.47, -0.78], [0, -0.71, -1.12]]}, {"site": "O5", "mean": -2.39, "tensor": [[-3.67, 2.18, -0.82], [2.11, -2.42, 0.7], [-1.02, 0.97, -1.09]]}, {"site": "O6", "mean": -2.4, "tensor": [[-3.88, -1.41, -1.75], [-1.28, -1.55, -0.54], [-1.62, -0.61, -1.78]]}]}, "structure": {"cell": {"a": 5.908, "b": 7.34, "c": 9.195}, "sites": [["Zr", "2a", 0, 0.2389, 0], ["Mo", "2a", 0, 0.0781, 0.4012], ["Mo", "2a", 0, 0.5459, 0.6759], ["O", "2a", 0, 0.127, 0.2119], ["O", "2a", 0, 0.2757, 0.4992], ["O", "2a", 0, 0.3495, 0.7952], ["O", "2a", 0, 0.724, 0.7926], ["O", "4b", 0.2433, 0.9454, 0.447], ["O", "4b", 0.2455, 0.4197, 0.0725]], "relaxed_in": "r²SCAN", "starting_structure": "a calculated one from the Materials Project"}, "ground_state": {"method": "r²SCAN", "program": "dft", "energy_above_hull_meV_per_atom": 8, "magnetic_order": "none"}, "notes_on_the_results": {"notes": ["The remaining notes are on the crystal's structure and ground state.", "The crystal lies 8 meV per atom above another structure of this formula, a measured one (COD 1540280) in space group C2/c."]}, "run_times": {"this_property": ["HSE06 single point (22 atoms, 8 k-points): 78 s on 16 vCPUs (AMD EPYC).", "HSE06 DFPT permittivity and Born charges with their ground state (22 atoms, 8 k-points): 9.5 min on 16 vCPUs (AMD EPYC).", "Together these used 2.9 vCPU-hours."]}}